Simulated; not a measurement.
{"material": "amorphous Ga₂Zn₂O₅ on 4H-SiC", "family": "amorphous insulators on GaN and silicon carbide", "design": {"channel": "4H-SiC", "host": "Zn", "guest": "Ga", "share": 0.5, "nitrogen": 0}, "what": "one cell of amorphous Ga₂Zn₂O₅", "formula": "Ga30Zn30O75", "method": "Quenched from the melt with the learned potential PET-MAD, which also gave the vibrations, and relaxed with its cell in r²SCAN (our DFT code). The gap with vibrations is from one snapshot, so its difference from the gap at rest is noisy. A gap is at Γ. It passes over one filled level for every 20 anions, and up to as many empty ones that are spread over fewer than ten atoms. The optical permittivity is from r²SCAN in VASP.", "check_against_measurements": {"summary": "Barriers for holes were compared with 18 photoemission values from three groups, mostly of simple oxides on GaN. A change of insulator within one group's values was 0.63 eV off, against 1.03 eV for predicting no change, but among the metal oxides alone it was hardly better than predicting no change. Barriers for electrons failed the same check (1.6 eV off, no better than no change), and oxynitrides, the interface's own dipole and the other properties are unchecked.", "properties": {"barrier for holes": {"bar": "missed, with an error in a change of 0.63 eV, where 0.5 was allowed and predicting no change gives 1.03", "least_change_taken_as_resolved": "0.65 eV"}}, "failed": {"barrier for electrons": "an error in a change of 1.63 eV, against a bar of 0.50 and 1.60 for predicting no change"}}, "known_limit": "Against 12 measured cases on GaN and SiC, ten of this method's conduction edges were within about 0.8 eV, as often high as low. MgO's was about 3 eV too low, and that of an oxide of Al and Ti 1.5 eV too high. So a change in the barrier for electrons between insulators was no better than predicting none.", "caveats": ["By our own rule, a cell is partly crystallised if its cations' strongest Bragg peak is over half a perfect crystal's. Glassy ones have 0.15 to 0.4 of it, and some lie between.", "The hybrid's gaps of these glasses can miss those of real films by about 2 eV either way. Silica's is 9.9 eV against a measured 8.9 (Afanas'ev and Stesmans, 2000), and MgO's barriers on GaN are 2.3 eV for holes and 0.1 for electrons, against a measured 1.2 and 2.8 (Supardan and colleagues, 2019)."], "quench_ps": 15.0, "partly_crystallised": false, "density_g_cm3": 4.813, "optical_permittivity_zz": 3.426, "gap_ev": {"r2scan": 2.067, "hse06": 3.293, "dielectric_dependent_pbe0": 4.443, "dielectric_dependent_pbe0_with_vibrations": 4.364}, "cations": {"Ga": {"anions_around": 4.133, "median_bond_angstrom": 1.851}, "Zn": {"anions_around": 3.833, "median_bond_angstrom": 1.967}}, "largest_force_left_ev_angstrom": 0.032, "structure_from_learned_potential": {"lattice_angstrom": [[12.159, 0.0, 0.0], [0.0, 12.159, 0.0], [0.0, 0.0, 12.159]], "sites_fractional": [["Ga", 0.7237, 0.6208, 0.4245], ["Zn", 0.712, 0.7661, 0.909], ["Ga", 0.7491, 0.9804, 0.0547], ["O", 0.8749, 0.6088, 0.4004], ["Ga", 0.986, 0.0718, 0.9965], ["Zn", 0.395, 0.8258, 0.692], ["Ga", 0.6115, 0.7073, 0.6623], ["Zn", 0.1616, 0.7627, 0.5878], ["O", 0.0227, 0.9366, 0.0467], ["O", 0.3155, 0.7373, 0.5875], ["Zn", 0.1226, 0.9423, 0.3194], ["Zn", 0.7962, 0.2145, 0.9202], ["Zn", 0.4844, 0.4514, 0.39], ["O", 0.328, 0.5161, 0.4649], ["O", 0.7278, 0.0002, 0.4928], ["Ga", 0.1782, 0.1613, 0.1499], ["Zn", 0.5816, 0.9708, 0.5753], ["O", 0.6008, 0.318, 0.6224], ["Ga", 0.8751, 0.9175, 0.8238], ["Ga", 0.7978, 0.4518, 0.0527], ["O", 0.876, 0.3384, 0.9898], ["O", 0.9739, 0.683, 0.0681], ["O", 0.4292, 0.3159, 0.4533], ["O", 0.8128, 0.8656, 0.1335], ["O", 0.2248, 0.9709, 0.8791], ["Ga", 0.9803, 0.9289, 0.5827], ["Zn", 0.347, 0.0784, 0.5754], ["O", 0.738, 0.9392, 0.9006], ["O", 0.0905, 0.8708, 0.6802], ["O", 0.6416, 0.0669, 0.6926], ["Zn", 0.1642, 0.2838, 0.737], ["Ga", 0.3722, 0.9432, 0.9035], ["O", 0.1991, 0.6241, 0.2424], ["Zn", 0.5287, 0.4493, 0.6908], ["O", 0.6729, 0.6672, 0.7925], ["O", 0.6142, 0.6237, 0.1926], ["O", 0.9179, 0.8275, 0.4946], ["Zn", 0.6095, 0.9591, 0.8047], ["Ga", 0.97, 0.1512, 0.7404], ["O", 0.9797, 0.0328, 0.8455], ["O", 0.9478, 0.0822, 0.6037], ["O", 0.3245, 0.97, 0.6783], ["Zn", 0.0587, 0.3509, 0.5046], ["Zn", 0.9457, 0.4305, 0.7471], ["O", 0.6466, 0.4931, 0.3941], ["Ga", 0.3389, 0.4331, 0.8586], ["Ga", 0.787, 0.0729, 0.6317], ["O", 0.2561, 0.1499, 0.4753], ["O", 0.463, 0.6633, 0.3722], ["Zn", 0.6711, 0.4791, 0.2332], ["Ga", 0.2598, 0.7542, 0.1908], ["O", 0.8419, 0.1007, 0.0263], ["O", 0.4009, 0.9141, 0.0498], ["O", 0.6573, 0.4072, 0.0826], ["Ga", 0.5546, 0.2366, 0.4964], ["Ga", 0.1299, 0.4819, 0.9118], ["Ga", 0.7548, 0.13, 0.4068], ["O", 0.2626, 0.2711, 0.2121], ["Ga", 0.1832, 0.9815, 0.736], ["Zn", 0.4646, 0.0002, 0.3836], ["Ga", 0.5616, 0.3614, 0.9753], ["O", 0.0718, 0.1922, 0.0357], ["Ga", 0.9805, 0.1766, 0.302], ["O", 0.6287, 0.7921, 0.0357], ["O", 0.937, 0.4385, 0.5793], ["O", 0.5042, 0.8786, 0.4676], ["Ga", 0.9594, 0.8267, 0.1267], ["O", 0.0286, 0.2148, 0.4408], ["O", 0.4992, 0.233, 0.0879], ["Ga", 0.4691, 0.5997, 0.2197], ["O", 0.2518, 0.0545, 0.0827], ["O", 0.8385, 0.9255, 0.6801], ["Ga", 0.7117, 0.5261, 0.8267], ["Ga", 0.9792, 0.5549, 0.4958], ["O", 0.8766, 0.7751, 0.8767], ["Zn", 0.948, 0.4495, 0.2788], ["Ga", 0.9308, 0.6454, 0.9271], ["O", 0.7988, 0.5646, 0.9493], ["O", 0.0091, 0.2897, 0.777], ["O", 0.7015, 0.7582, 0.3479], ["Zn", 0.6386, 0.2177, 0.7449], ["O", 0.0771, 0.4588, 0.0539], ["O", 0.7686, 0.2068, 0.5383], ["O", 0.9856, 0.3059, 0.2187], ["O", 0.033, 0.8171, 0.257], ["Zn", 0.3249, 0.2184, 0.3512], ["O", 0.4455, 0.4536, 0.2346], ["O", 0.585, 0.4493, 0.8467], ["O", 0.5588, 0.8483, 0.6922], ["O", 0.6272, 0.2301, 0.9068], ["O", 0.0934, 0.0886, 0.2534], ["O", 0.2055, 0.3573, 0.8704], ["Zn", 0.7791, 0.3468, 0.6066], ["Ga", 0.4982, 0.8152, 0.0993], ["O", 0.1974, 0.7646, 0.0507], ["O", 0.8486, 0.1111, 0.298], ["Zn", 0.3232, 0.3848, 0.5667], ["Zn", 0.0935, 0.6029, 0.131], ["Zn", 0.3531, 0.9903, 0.1849], ["O", 0.6263, 0.2021, 0.3609], ["O", 0.5265, 0.8723, 0.2371], ["O", 0.4149, 0.401, 0.9843], ["Zn", 0.2942, 0.7089, 0.9366], ["Zn", 0.7062, 0.7533, 0.1783], ["O", 0.4927, 0.1001, 0.5221], ["O", 0.5117, 0.5986, 0.6171], ["O", 0.8311, 0.4948, 0.1922], ["O", 0.8133, 0.1767, 0.7627], ["O", 0.3854, 0.8003, 0.8504], ["O", 0.1389, 0.121, 0.683], ["Zn", 0.9772, 0.7448, 0.3803], ["O", 0.397, 0.6992, 0.1331], ["Zn", 0.1792, 0.9239, 0.0267], ["Zn", 0.3786, 0.3428, 0.1317], ["O", 0.7876, 0.4376, 0.7351], ["Ga", 0.5446, 0.1241, 0.9913], ["Ga", 0.0039, 0.3235, 0.0702], ["O", 0.0578, 0.4692, 0.3872], ["O", 0.7105, 0.7048, 0.5513], ["Zn", 0.7654, 0.8452, 0.4838], ["O", 0.6246, 0.0527, 0.099], ["O", 0.0133, 0.5498, 0.841], ["Ga", 0.4011, 0.6381, 0.5166], ["O", 0.2589, 0.5633, 0.8957], ["Ga", 0.1132, 0.1161, 0.519], ["O", 0.2659, 0.8806, 0.2697], ["Ga", 0.55, 0.7881, 0.3573], ["Zn", 0.1946, 0.5591, 0.3868], ["O", 0.382, 0.4047, 0.7185], ["O", 0.4211, 0.1007, 0.2799], ["O", 0.1773, 0.3561, 0.6006], ["O", 0.0956, 0.971, 0.4769], ["O", 0.4889, 0.0386, 0.88], ["O", 0.0909, 0.6603, 0.4891], ["Zn", 0.5634, 0.1597, 0.219]]}, "structure_after_r2scan": {"lattice_angstrom": [[12.715, -0.18, -0.163], [-0.18, 11.804, -0.241], [-0.163, -0.241, 12.086]], "sites_fractional": [["Ga", 0.7371, 0.6182, 0.4308], ["Zn", 0.7053, 0.7617, 0.9164], ["Ga", 0.7443, 0.9742, 0.0638], ["O", 0.881, 0.6105, 0.4082], ["Ga", 0.9741, 0.0709, 0.0043], ["Zn", 0.4002, 0.8235, 0.6951], ["Ga", 0.6062, 0.6988, 0.6624], ["Zn", 0.1801, 0.7759, 0.5766], ["O", 0.0182, 0.9326, 0.0403], ["O", 0.3211, 0.7347, 0.5845], ["Zn", 0.1323, 0.9559, 0.3151], ["Zn", 0.7868, 0.205, 0.9326], ["Zn", 0.5075, 0.4531, 0.3806], ["O", 0.304, 0.5152, 0.467], ["O", 0.7199, 0.9919, 0.495], ["Ga", 0.1676, 0.1677, 0.149], ["Zn", 0.576, 0.9661, 0.5693], ["O", 0.5955, 0.3115, 0.621], ["Ga", 0.8573, 0.916, 0.825], ["Ga", 0.7973, 0.4542, 0.0507], ["O", 0.8735, 0.3376, 0.9934], ["O", 0.9749, 0.6848, 0.0696], ["O", 0.4376, 0.3251, 0.4473], ["O", 0.8146, 0.8616, 0.1385], ["O", 0.2353, 0.9652, 0.8755], ["Ga", 0.0079, 0.9465, 0.574], ["Zn", 0.3489, 0.0607, 0.5545], ["O", 0.7309, 0.9382, 0.9075], ["O", 0.1033, 0.8752, 0.6714], ["O", 0.6311, 0.0705, 0.6908], ["Zn", 0.1571, 0.2755, 0.7302], ["Ga", 0.3755, 0.94, 0.908], ["O", 0.2052, 0.6304, 0.2357], ["Zn", 0.5185, 0.4432, 0.6889], ["O", 0.6558, 0.6576, 0.7984], ["O", 0.6025, 0.6276, 0.1841], ["O", 0.9232, 0.8336, 0.5126], ["Zn", 0.6129, 0.9568, 0.801], ["Ga", 0.9486, 0.157, 0.7498], ["O", 0.9591, 0.0363, 0.8505], ["O", 0.9297, 0.0663, 0.6235], ["O", 0.33, 0.9682, 0.6716], ["Zn", 0.0619, 0.3664, 0.5058], ["Zn", 0.9475, 0.4418, 0.7428], ["O", 0.6599, 0.4889, 0.3855], ["Ga", 0.3321, 0.4264, 0.8565], ["Ga", 0.7739, 0.0699, 0.6375], ["O", 0.2709, 0.1352, 0.4481], ["O", 0.4695, 0.6414, 0.3717], ["Zn", 0.6713, 0.489, 0.224], ["Ga", 0.2674, 0.7618, 0.1887], ["O", 0.8384, 0.0975, 0.0399], ["O", 0.4129, 0.9303, 0.0569], ["O", 0.6606, 0.4104, 0.0751], ["Ga", 0.5471, 0.2308, 0.4898], ["Ga", 0.1292, 0.4743, 0.9172], ["Ga", 0.753, 0.1218, 0.4112], ["O", 0.2676, 0.2721, 0.2046], ["Ga", 0.1986, 0.9854, 0.7311], ["Zn", 0.4641, 0.9777, 0.3657], ["Ga", 0.5623, 0.3552, 0.9728], ["O", 0.0617, 0.1969, 0.0383], ["Ga", 0.9739, 0.1793, 0.3098], ["O", 0.6293, 0.8063, 0.045], ["O", 0.0004, 0.4806, 0.6021], ["O", 0.4981, 0.8609, 0.4688], ["Ga", 0.9556, 0.8311, 0.1303], ["O", 0.0273, 0.2176, 0.4499], ["O", 0.5022, 0.2297, 0.0884], ["Ga", 0.4644, 0.5967, 0.2098], ["O", 0.2342, 0.054, 0.0816], ["O", 0.7873, 0.9182, 0.6937], ["Ga", 0.714, 0.5197, 0.8184], ["Ga", 0.9969, 0.5802, 0.4963], ["O", 0.8656, 0.7717, 0.8762], ["Zn", 0.9339, 0.4653, 0.286], ["Ga", 0.9288, 0.647, 0.9274], ["O", 0.7997, 0.5621, 0.9426], ["O", 0.0083, 0.2956, 0.7638], ["O", 0.7045, 0.7485, 0.3536], ["Zn", 0.622, 0.2199, 0.754], ["O", 0.0801, 0.4564, 0.0592], ["O", 0.7783, 0.2024, 0.5444], ["O", 0.9672, 0.3119, 0.227], ["O", 0.0325, 0.8288, 0.2588], ["Zn", 0.3396, 0.2234, 0.3399], ["O", 0.4502, 0.4465, 0.2265], ["O", 0.6002, 0.4221, 0.8331], ["O", 0.5545, 0.8408, 0.6916], ["O", 0.6284, 0.2184, 0.9154], ["O", 0.0835, 0.0984, 0.2502], ["O", 0.2024, 0.3492, 0.8658], ["Zn", 0.7583, 0.3343, 0.6236], ["Ga", 0.503, 0.8263, 0.1079], ["O", 0.201, 0.7655, 0.0487], ["O", 0.8478, 0.1058, 0.3075], ["Zn", 0.3184, 0.3836, 0.558], ["Zn", 0.0971, 0.6143, 0.1258], ["Zn", 0.3418, 0.01, 0.1776], ["O", 0.6315, 0.1987, 0.3667], ["O", 0.5359, 0.8684, 0.253], ["O", 0.4212, 0.3916, 0.9718], ["Zn", 0.2979, 0.7061, 0.9398], ["Zn", 0.7047, 0.7554, 0.1868], ["O", 0.4891, 0.09, 0.5095], ["O", 0.5074, 0.5882, 0.6074], ["O", 0.8263, 0.5115, 0.1905], ["O", 0.8032, 0.1857, 0.7701], ["O", 0.3875, 0.7931, 0.8534], ["O", 0.1461, 0.1156, 0.6754], ["Zn", 0.9741, 0.7688, 0.3827], ["O", 0.3983, 0.707, 0.1322], ["Zn", 0.1662, 0.9207, 0.0111], ["Zn", 0.3823, 0.3321, 0.1208], ["O", 0.7974, 0.4592, 0.7128], ["Ga", 0.5472, 0.1122, 0.997], ["Ga", 0.9946, 0.3282, 0.0805], ["O", 0.0545, 0.4792, 0.3847], ["O", 0.7126, 0.6946, 0.5639], ["Zn", 0.7781, 0.8442, 0.5389], ["O", 0.6284, 0.0518, 0.1073], ["O", 0.017, 0.55, 0.8541], ["Ga", 0.3969, 0.6305, 0.5105], ["O", 0.2578, 0.5548, 0.9062], ["Ga", 0.1418, 0.1463, 0.5144], ["O", 0.2717, 0.8936, 0.2717], ["Ga", 0.5621, 0.7715, 0.3664], ["Zn", 0.1891, 0.5684, 0.3778], ["O", 0.3749, 0.4053, 0.7143], ["O", 0.4309, 0.1013, 0.2765], ["O", 0.1867, 0.307, 0.577], ["O", 0.1033, 0.9912, 0.4712], ["O", 0.491, 0.0309, 0.8773], ["O", 0.0986, 0.6893, 0.4675], ["Zn", 0.5677, 0.1588, 0.2228]]}, "run_times": ["r²SCAN and HSE06 on the channel's crystal in our DFT code (8 atoms): 8 s on 16 vCPUs (Intel Xeon).", "melt, quench and vibrations of the glass with PET-MAD, 6 runs (135 atoms): 3,164 to 4,138 s each on 4 vCPUs (AMD EPYC).", "r²SCAN relaxation of the glass in our DFT code, 6 runs (135 atoms): 243 to 547 s each on 16 vCPUs (AMD EPYC, Intel Xeon).", "levels of the glass in our DFT code, once with HSE06 and twice with dielectric-dependent PBE0, 6 runs (135 atoms): 527 to 1,126 s each on 16 vCPUs (AMD EPYC, Intel Xeon).", "melt and quench of the insulator on the channel with PET-MAD, 10 runs (306 atoms): 838 to 2,071 s each on 16 vCPUs (AMD EPYC, Intel Xeon).", "r²SCAN relaxation of the stack in our DFT code, 10 runs (402 atoms): 218 to 411 s each on 16 vCPUs (AMD EPYC, Intel Xeon)."]}